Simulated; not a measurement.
{"series": "The open step along [11-2] between (111) terraces, on the (243) faces of fcc crystals", "what_changes": "the crystal", "about": "These values are gathered from the members' own records, and the series may have further members that aren't given here. A pair of members is compared in the methods that have both. The methods disagree on it if two put it in opposite orders, each by more than any stated margin, and it's otherwise too close to tell if one is within that margin. Signs are counted likewise. A percentage is null where the mean size is within the margin. Agreement between methods doesn't show that they're right.", "quantities": [{"quantity": "the step's energy, in meV/Å", "methods_and_checks": [{"for": ["Al"], "about": "Single points in VASP on PBEsol's structures, each stretched to the method's own bulk lattice, at 0 K and with no reconstruction. The slabs are about 24 Å thick, with 0.6 eV of smearing. The k-mesh is about 1.4 times as dense each way as our usual one. The method missed our check against 13 measured step energies: r²SCAN+rVV10 was within 20% on Cu, Ag, Pt and Pb, but far off on TiN(111) and Nb(110). Its dipoles were 28% and 76% under two measured ones."}, {"for": ["Cu", "Ir", "Ni", "Pt", "Rh"], "about": "Single points in VASP on PBEsol's structures, each stretched to the method's own bulk lattice, at 0 K and with no reconstruction. The slabs are about 18 Å thick, with 0.3 eV of smearing. The method missed our check against 13 measured step energies: r²SCAN+rVV10 was within 20% on Cu, Ag, Pt and Pb, but far off on TiN(111) and Nb(110). Its dipoles were 28% and 76% under two measured ones."}, {"for": ["fcc Co"], "about": "Single points in VASP on PBEsol's structures, each stretched to the method's own bulk lattice, at 0 K and with no reconstruction. The slabs are about 18 Å thick, with 0.3 eV of smearing. The method missed our check against 13 measured step energies: r²SCAN+rVV10 was within 20% on Cu, Ag, Pt and Pb, but far off on TiN(111) and Nb(110). Its dipoles were 28% and 76% under two measured ones. For cobalt, r²SCAN+rVV10 may be unreliable. Unlike PBEsol, RPBE and the LDA, it puts the fcc crystal below the hcp one in our runs, and its energies of steps on fcc Co(100) are 53 to 71% above PBEsol's."}], "members": [{"member": "Al", "note": "The thinner slab moves PBEsol's dipole of -0.060 debye by 0.018, so the dipoles are only rough.", "r²SCAN+rVV10": 103.0, "PBEsol": 96.0, "RPBE": 77.6, "LDA": 93.9}, {"member": "Cu", "r²SCAN+rVV10": 145.9, "PBEsol": 141.7, "RPBE": 102.9, "LDA": 153.4}, {"member": "Ir", "r²SCAN+rVV10": 295.3, "PBEsol": 300.3, "RPBE": 241.6, "LDA": 310.5}, {"member": "Ni", "r²SCAN+rVV10": 208.2, "PBEsol": 202.5, "RPBE": 158.9, "LDA": 216.7}, {"member": "Pt", "r²SCAN+rVV10": 157.0, "PBEsol": 167.0, "RPBE": 114.4, "LDA": 178.1}, {"member": "Rh", "note": "In r²SCAN+rVV10, spin lowers the thinner slab by 12 meV for each period of step, so that method's values, which are without spin, aren't of its lowest state. The other methods weren't tried with spin.", "r²SCAN+rVV10": 227.0, "PBEsol": 233.9, "RPBE": 179.8, "LDA": 248.8}, {"member": "fcc Co", "r²SCAN+rVV10": 188.6, "PBEsol": 225.0, "RPBE": 175.5, "LDA": 242.9}], "agreement": {"margin": 3.0, "all methods": {"on_each_member's_sign": {"agree": 7, "disagree": 0}, "on_each_pair's_order": {"agree": 20, "disagree": 1}}, "PBEsol against r²SCAN+rVV10": {"on_each_member's_sign": {"agree": 7, "disagree": 0}, "on_each_pair's_order": {"agree": 20, "disagree": 1}, "mean_difference": 5.91, "mean_absolute_difference_as_percent_of_the_mean_size": 5.7, "mean_absolute_difference_in_changes_between_members_as_percent_of_their_mean_size": 21.9}, "RPBE against r²SCAN+rVV10": {"on_each_member's_sign": {"agree": 7, "disagree": 0}, "on_each_pair's_order": {"agree": 20, "disagree": 1}, "mean_difference": -39.2, "mean_absolute_difference_as_percent_of_the_mean_size": 20.7, "mean_absolute_difference_in_changes_between_members_as_percent_of_their_mean_size": 22.0}, "LDA against r²SCAN+rVV10": {"on_each_member's_sign": {"agree": 7, "disagree": 0}, "on_each_pair's_order": {"agree": 20, "disagree": 1}, "mean_difference": 17.0, "mean_absolute_difference_as_percent_of_the_mean_size": 10.4, "mean_absolute_difference_in_changes_between_members_as_percent_of_their_mean_size": 29.3}}}, {"quantity": "the step's dipole, in debye for each period", "methods_and_checks": [{"for": ["Al"], "about": "Single points in VASP on PBEsol's structures, each stretched to the method's own bulk lattice, at 0 K and with no reconstruction. The slabs are about 24 Å thick, with 0.6 eV of smearing. The k-mesh is about 1.4 times as dense each way as our usual one. The method missed our check against 13 measured step energies: r²SCAN+rVV10 was within 20% on Cu, Ag, Pt and Pb, but far off on TiN(111) and Nb(110). Its dipoles were 28% and 76% under two measured ones."}, {"for": ["Cu", "Ir", "Ni", "Pt", "Rh"], "about": "Single points in VASP on PBEsol's structures, each stretched to the method's own bulk lattice, at 0 K and with no reconstruction. The slabs are about 18 Å thick, with 0.3 eV of smearing. The method missed our check against 13 measured step energies: r²SCAN+rVV10 was within 20% on Cu, Ag, Pt and Pb, but far off on TiN(111) and Nb(110). Its dipoles were 28% and 76% under two measured ones."}, {"for": ["fcc Co"], "about": "Single points in VASP on PBEsol's structures, each stretched to the method's own bulk lattice, at 0 K and with no reconstruction. The slabs are about 18 Å thick, with 0.3 eV of smearing. The method missed our check against 13 measured step energies: r²SCAN+rVV10 was within 20% on Cu, Ag, Pt and Pb, but far off on TiN(111) and Nb(110). Its dipoles were 28% and 76% under two measured ones. For cobalt, r²SCAN+rVV10 may be unreliable. Unlike PBEsol, RPBE and the LDA, it puts the fcc crystal below the hcp one in our runs, and its energies of steps on fcc Co(100) are 53 to 71% above PBEsol's."}], "members": [{"member": "Al", "note": "The thinner slab moves PBEsol's dipole of -0.060 debye by 0.018, so the dipoles are only rough."}, {"member": "Cu", "r²SCAN+rVV10": 0.315, "PBEsol": 0.295, "RPBE": 0.271, "LDA": 0.287}, {"member": "Ir", "r²SCAN+rVV10": 0.37, "PBEsol": 0.357, "RPBE": 0.347, "LDA": 0.345}, {"member": "Ni", "r²SCAN+rVV10": 0.291, "PBEsol": 0.314, "RPBE": 0.287}, {"member": "Pt", "r²SCAN+rVV10": 0.266, "PBEsol": 0.258, "RPBE": 0.238, "LDA": 0.251}, {"member": "Rh", "note": "In r²SCAN+rVV10, spin lowers the thinner slab by 12 meV for each period of step, so that method's values, which are without spin, aren't of its lowest state. The other methods weren't tried with spin.", "r²SCAN+rVV10": 0.382, "PBEsol": 0.373, "RPBE": 0.352, "LDA": 0.363}, {"member": "fcc Co", "r²SCAN+rVV10": 0.392, "RPBE": 0.407}]}]}